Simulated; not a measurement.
{"material": "amorphous Al₀.₆Y₀.₄O₁.₅ on Si", "family": "amorphous insulators on silicon, germanium and other cubic channels", "design": {"channel": "Si", "host": "Al", "guest": "Y", "share": 0.4, "nitrogen": 0}, "what": "one periodic stack of amorphous Al₀.₆Y₀.₄O₁.₅ and Si(001), with two interfaces", "formula": "Al30Y20O91Si88", "method": "A stack is periodic, with two abrupt interfaces on Si(001), and has no native oxide, interlayer, hydrogen or fixed charge. The insulator has just enough extra anions to take the electrons of the faces' cut bonds. The insulator was melted and quenched between the faces by the learned potential PET-MAD, with every mass set to 25 u, under restraints that keep the channel whole, its back bonds free of anions, the anions apart and the film unpolarised. Then r²SCAN relaxed it for up to about eight steps at one k-point, with the channel's inner planes held, and lined up the two sides by the potentials at their atoms. The insulator's edges are medians over 6 cells of the glass alone, which PET-MAD quenched and r²SCAN relaxed. They are from PBE0 with 1/ε∞ of exact exchange, in one snapshot of PET-MAD's zero-point and 300 K vibrations. The channel's edges are HSE06's at r²SCAN's lattice, with the valence edge raised as spin–orbit coupling raises r²SCAN's. The code is our DFT code, but for the channel's lattice and spin–orbit shift and the glass's ε∞, which are VASP's.", "check_against_measurements": {"summary": "This method failed its check, against internal photoemission from one group on 12 channels and photoemission from seven groups on silicon. Between channels, a change in the insulator's conduction edge over the channel's valence edge was 0.68 eV off (root mean square), where 0.5 was allowed and predicting no change gives 0.70. A change of insulator was 0.69 eV off for electrons, against 0.64, and 0.87 for holes, against 0.92. Without silica, both were about twice as far off as predicting no change. Against internal photoemission, the conduction edges of insulators other than silica lay 0.5 eV too low on silicon, on average, and 0.5 eV too high on germanium. Barriers for holes were 0.7 eV too high on average, and Al₂O₃'s and HfO₂'s on silicon 0.9 to 2.3 eV too high. Nine of the alloy channels weren't compared, SiGe among them. The channel's gap, which the barrier for electrons subtracts, is unchecked, as are the density, the permittivity and the bonds.", "properties": {}}, "caveats": ["The potential feels no long-range field, and it sets where the ions near the interface end up, and so the interface's dipole. Melting eight pairs again in r²SCAN moved their mean barriers by up to 0.7 eV, and the standard errors leave that out.", "A stack has a gap if r²SCAN gives it over 0.3 eV at its one k-point. The others are averaged in, and the mean is unsound if they are the majority.", "By our own rule, a cell is partly crystallised if its cations' strongest Bragg peak is over half a perfect crystal's. Glassy ones have 0.15 to 0.4 of it, and some lie between.", "The hybrid's gaps of these glasses can miss those of real films by about 2 eV either way. Silica's is 9.9 eV against a measured 8.9 (Afanas'ev and Stesmans, 2000)."], "why_null": "On silicon, melts by this potential put the conduction edges of Al₂O₃, AlN and ZrO₂ 0.9 to 1.7 eV below those from internal photoemission, so such melts' barriers are left null where the cations are mostly Al or mostly Zr.", "against_photoemission": "This very pair wasn't compared. In the check's Al₂O₃ on Si, the insulator's conduction edge over the channel's valence edge is 1.37 eV below the median of 4 series of measurements (whose values span 0.6 eV), and the barrier for holes is 1.87 eV above the median of 6 series of measurements (whose values span 1.0 eV). This design may miss by another amount.", "this_stack": {"electron_barrier_ev": null, "hole_barrier_ev": null, "r2scan_gap_at_one_k_point_ev": 0.323}, "mean_of_all_stacks": {"electron_barrier_ev": null, "hole_barrier_ev": null, "percent_with_a_gap": 90.0}, "partly_crystallised": false, "strongest_bragg_peak_of_the_cations": 0.154, "mean_atom_of_the_channel_faces": {"bonds_to_insulator_anions": 2.0, "bonds_to_insulator_cations": 0.0, "bonds_along_the_face": 0.0, "share_with_under_four_bonds": 0.062}, "largest_force_left_ev_angstrom": 0.661, "quench_ps": 13.8, "structure_from_learned_potential": {"lattice_angstrom": [[10.88, 0.0, 0.0], [0.0, 10.88, 0.0], [0.0, 0.0, 30.97]], "sites_fractional": [["Si", 0.015, 0.0329, 0.4382], ["Si", 0.2342, 0.2264, 0.4336], ["Si", 0.0307, 0.5116, 0.4323], ["Si", 0.2243, 0.7333, 0.4402], ["Si", 0.5199, 0.0233, 0.4418], ["Si", 0.727, 0.2342, 0.4413], ["Si", 0.518, 0.5109, 0.4431], ["Si", 0.7372, 0.7105, 0.442], ["Si", 0.1362, 0.3725, 0.3901], ["Si", 0.3787, 0.117, 0.3941], ["Si", 0.1199, 0.8783, 0.3971], ["Si", 0.3747, 0.6249, 0.3997], ["Si", 0.6202, 0.3726, 0.3959], ["Si", 0.8717, 0.1335, 0.3954], ["Si", 0.6268, 0.8674, 0.4017], ["Si", 0.8751, 0.6162, 0.3937], ["Si", 0.9982, 0.252, 0.3502], ["Si", 0.2486, 0.9953, 0.3514], ["Si", 0.997, 0.7518, 0.3519], ["Si", 0.2589, 0.5042, 0.3506], ["Si", 0.4975, 0.2501, 0.351], ["Si", 0.7492, 0.9964, 0.3539], ["Si", 0.4995, 0.7508, 0.3543], ["Si", 0.7473, 0.4942, 0.3509], ["Si", 0.125, 0.125, 0.3074], ["Si", 0.375, 0.375, 0.3074], ["Si", 0.125, 0.625, 0.3074], ["Si", 0.375, 0.875, 0.3074], ["Si", 0.625, 0.125, 0.3074], ["Si", 0.875, 0.375, 0.3074], ["Si", 0.625, 0.625, 0.3074], ["Si", 0.875, 0.875, 0.3074], ["Si", 0.0, 0.0, 0.2635], ["Si", 0.25, 0.25, 0.2635], ["Si", 0.0, 0.5, 0.2635], ["Si", 0.25, 0.75, 0.2635], ["Si", 0.5, 0.0, 0.2635], ["Si", 0.75, 0.25, 0.2635], ["Si", 0.5, 0.5, 0.2635], ["Si", 0.75, 0.75, 0.2635], ["Si", 0.125, 0.375, 0.2196], ["Si", 0.375, 0.125, 0.2196], ["Si", 0.125, 0.875, 0.2196], ["Si", 0.375, 0.625, 0.2196], ["Si", 0.625, 0.375, 0.2196], ["Si", 0.875, 0.125, 0.2196], ["Si", 0.625, 0.875, 0.2196], ["Si", 0.875, 0.625, 0.2196], ["Si", 0.0, 0.25, 0.1756], ["Si", 0.25, 0.0, 0.1756], ["Si", 0.0, 0.75, 0.1756], ["Si", 0.25, 0.5, 0.1756], ["Si", 0.5, 0.25, 0.1756], ["Si", 0.75, 0.0, 0.1756], ["Si", 0.5, 0.75, 0.1756], ["Si", 0.75, 0.5, 0.1756], ["Si", 0.125, 0.125, 0.1317], ["Si", 0.375, 0.375, 0.1317], ["Si", 0.125, 0.625, 0.1317], ["Si", 0.375, 0.875, 0.1317], ["Si", 0.625, 0.125, 0.1317], ["Si", 0.875, 0.375, 0.1317], ["Si", 0.625, 0.625, 0.1317], ["Si", 0.875, 0.875, 0.1317], ["Si", 0.997, 0.0072, 0.0871], ["Si", 0.2507, 0.2462, 0.0873], ["Si", 0.007, 0.4959, 0.0895], ["Si", 0.2505, 0.7494, 0.0866], ["Si", 0.5029, 0.9987, 0.0858], ["Si", 0.7471, 0.2536, 0.0871], ["Si", 0.4993, 0.5045, 0.084], ["Si", 0.7493, 0.7514, 0.086], ["Si", 0.1271, 0.3716, 0.0437], ["Si", 0.3769, 0.1263, 0.0422], ["Si", 0.1323, 0.8884, 0.046], ["Si", 0.3689, 0.629, 0.0371], ["Si", 0.6252, 0.3753, 0.04], ["Si", 0.874, 0.1342, 0.0419], ["Si", 0.6309, 0.88, 0.0384], ["Si", 0.889, 0.6261, 0.0481], ["Si", 0.9851, 0.2753, 0.996], ["Si", 0.2633, 0.992, 0.9956], ["Si", 0.0144, 0.756, 0.0048], ["Si", 0.2687, 0.464, 0.9962], ["Si", 0.494, 0.2506, 0.994], ["Si", 0.7269, 0.0438, 0.9945], ["Si", 0.4777, 0.781, 0.9938], ["Si", 0.7853, 0.4851, 0.0041], ["O", 0.2702, 0.9463, 0.7639], ["Al", 0.3796, 0.8271, 0.7669], ["O", 0.3839, 0.8956, 0.9774], ["O", 0.9972, 0.6338, 0.903], ["Al", 0.7732, 0.79, 0.7487], ["O", 0.7945, 0.0332, 0.9488], ["Al", 0.669, 0.1751, 0.8434], ["O", 0.8513, 0.9678, 0.6473], ["O", 0.4132, 0.7699, 0.7159], ["Y", 0.8678, 0.2252, 0.622], ["O", 0.8824, 0.3823, 0.985], ["Al", 0.0521, 0.7995, 0.7444], ["O", 0.4541, 0.7623, 0.6353], ["O", 0.4864, 0.1176, 0.7071], ["O", 0.8506, 0.7138, 0.6246], ["O", 0.6988, 0.1286, 0.595], ["Al", 0.3539, 0.9006, 0.5172], ["O", 0.0482, 0.9129, 0.6121], ["O", 0.7741, 0.8207, 0.8045], ["Al", 0.0068, 0.986, 0.6622], ["O", 0.2039, 0.3522, 0.8164], ["Al", 0.4625, 0.0195, 0.6613], ["Y", 0.7773, 0.2906, 0.7446], ["O", 0.5258, 0.2587, 0.544], ["O", 0.2391, 0.9702, 0.5504], ["Al", 0.5461, 0.7606, 0.6824], ["Al", 0.392, 0.3211, 0.5206], ["Al", 0.8787, 0.857, 0.6051], ["O", 0.6122, 0.5538, 0.888], ["Y", 0.9824, 0.565, 0.6949], ["O", 0.5874, 0.3956, 0.7342], ["O", 0.7652, 0.7542, 0.9002], ["Y", 0.1661, 0.8054, 0.8429], ["Y", 0.2396, 0.1647, 0.8089], ["O", 0.0229, 0.1443, 0.6688], ["Al", 0.4769, 0.3914, 0.7777], ["O", 0.2194, 0.2795, 0.6558], ["Y", 0.9732, 0.598, 0.5236], ["O", 0.8239, 0.7549, 0.4823], ["O", 0.2586, 0.7383, 0.5851], ["O", 0.999, 0.8891, 0.8847], ["Al", 0.9258, 0.2648, 0.8322], ["O", 0.2767, 0.2952, 0.5604], ["O", 0.5722, 0.05, 0.8643], ["O", 0.3583, 0.4382, 0.8838], ["O", 0.325, 0.7138, 0.8037], ["Y", 0.23, 0.1341, 0.6021], ["O", 0.0386, 0.8897, 0.7907], ["O", 0.4682, 0.0933, 0.6096], ["Y", 0.263, 0.7092, 0.6655], ["Y", 0.663, 0.4225, 0.5287], ["Al", 0.1466, 0.6235, 0.9299], ["O", 0.786, 0.9469, 0.7333], ["O", 0.5923, 0.5738, 0.6609], ["O", 0.9338, 0.1971, 0.7779], ["O", 0.7423, 0.5701, 0.9653], ["O", 0.5627, 0.773, 0.8476], ["Y", 0.19, 0.5141, 0.7753], ["Al", 0.8932, 0.8725, 0.5134], ["O", 0.759, 0.1734, 0.6858], ["Al", 0.5049, 0.921, 0.839], ["O", 0.1267, 0.689, 0.98], ["Y", 0.3877, 0.3047, 0.6965], ["O", 0.2986, 0.9989, 0.665], ["O", 0.4747, 0.8379, 0.5487], ["O", 0.1178, 0.1409, 0.4535], ["O", 0.7003, 0.3593, 0.5956], ["Al", 0.4764, 0.5003, 0.6282], ["O", 0.3825, 0.3701, 0.9917], ["O", 0.0782, 0.4016, 0.7222], ["O", 0.6035, 0.1266, 0.9915], ["O", 0.435, 0.2288, 0.7819], ["O", 0.9829, 0.4002, 0.86], ["O", 0.4765, 0.4405, 0.4882], ["Y", 0.8768, 0.0059, 0.7975], ["O", 0.4901, 0.3384, 0.636], ["O", 0.2055, 0.1667, 0.7325], ["O", 0.9471, 0.9902, 0.4818], ["O", 0.2474, 0.6873, 0.8932], ["O", 0.5917, 0.3063, 0.8645], ["O", 0.912, 0.7286, 0.7308], ["O", 0.4581, 0.0019, 0.4898], ["Al", 0.1084, 0.2565, 0.699], ["O", 0.9255, 0.8177, 0.9691], ["Al", 0.6717, 0.4539, 0.845], ["O", 0.5403, 0.498, 0.8123], ["O", 0.3516, 0.932, 0.8603], ["Al", 0.7352, 0.0134, 0.6851], ["O", 0.3294, 0.1961, 0.8766], ["O", 0.6538, 0.7008, 0.7246], ["O", 0.798, 0.4789, 0.7053], ["O", 0.6341, 0.6047, 0.4591], ["O", 0.6689, 0.1379, 0.785], ["O", 0.7632, 0.3015, 0.4853], ["O", 0.5312, 0.726, 0.9488], ["Al", 0.6618, 0.6516, 0.9287], ["Y", 0.1676, 0.3378, 0.8882], ["Y", 0.9558, 0.0731, 0.9105], ["O", 0.8268, 0.1361, 0.8565], ["O", 0.0987, 0.6181, 0.6431], ["Y", 0.0942, 0.3, 0.5206], ["O", 0.478, 0.2326, 0.9403], ["O", 0.0389, 0.2264, 0.95], ["O", 0.774, 0.3437, 0.8172], ["O", 0.1163, 0.6287, 0.4536], ["Y", 0.7838, 0.5316, 0.6205], ["O", 0.0429, 0.2019, 0.5778], ["O", 0.3301, 0.5224, 0.6502], ["Al", 0.7183, 0.7254, 0.8456], ["O", 0.4992, 0.9426, 0.782], ["O", 0.632, 0.1191, 0.4537], ["O", 0.2841, 0.2861, 0.4785], ["O", 0.7973, 0.9087, 0.5575], ["Y", 0.4121, 0.0451, 0.9154], ["O", 0.0184, 0.7953, 0.5391], ["O", 0.9851, 0.4406, 0.4752], ["Al", 0.9549, 0.5577, 0.8518], ["Al", 0.2232, 0.0112, 0.7161], ["Al", 0.5235, 0.0991, 0.7631], ["Al", 0.9197, 0.7772, 0.9151], ["Y", 0.155, 0.4476, 0.6163], ["O", 0.148, 0.6759, 0.7283], ["O", 0.8028, 0.5477, 0.5496], ["O", 0.0646, 0.1699, 0.8552], ["Y", 0.6029, 0.0055, 0.5557], ["O", 0.0895, 0.9166, 0.7035], ["O", 0.9465, 0.4122, 0.6356], ["O", 0.1951, 0.4765, 0.9488], ["O", 0.0994, 0.4753, 0.5506], ["O", 0.0668, 0.6259, 0.8184], ["Y", 0.4247, 0.6186, 0.8626], ["O", 0.3555, 0.4439, 0.7454], ["O", 0.5978, 0.924, 0.6715], ["O", 0.2828, 0.7974, 0.4823], ["Al", 0.5759, 0.2413, 0.6006], ["Al", 0.146, 0.8464, 0.5712], ["Al", 0.6508, 0.535, 0.7129], ["O", 0.7958, 0.5805, 0.8371], ["Al", 0.4477, 0.3099, 0.8911], ["Al", 0.4228, 0.7178, 0.5824], ["O", 0.4869, 0.5666, 0.5763]]}, "structure_after_r2scan": {"lattice_angstrom": [[10.88, 0.0, 0.0], [0.0, 10.88, 0.0], [0.0, 0.0, 30.97]], "sites_fractional": [["Si", 0.0133, 0.0319, 0.4396], ["Si", 0.2325, 0.2261, 0.4336], ["Si", 0.0325, 0.5093, 0.431], ["Si", 0.2247, 0.7323, 0.4409], ["Si", 0.5219, 0.0213, 0.4429], ["Si", 0.7255, 0.2345, 0.4407], ["Si", 0.516, 0.5158, 0.4418], ["Si", 0.7381, 0.7117, 0.4419], ["Si", 0.1368, 0.3709, 0.389], ["Si", 0.3785, 0.115, 0.3955], ["Si", 0.1189, 0.8782, 0.3983], ["Si", 0.3733, 0.6277, 0.3989], ["Si", 0.6175, 0.3739, 0.396], ["Si", 0.8708, 0.1327, 0.396], ["Si", 0.6274, 0.8678, 0.4017], ["Si", 0.8754, 0.6156, 0.3939], ["Si", 0.9974, 0.2503, 0.3501], ["Si", 0.248, 0.9947, 0.3518], ["Si", 0.9976, 0.7514, 0.3521], ["Si", 0.2591, 0.5042, 0.35], ["Si", 0.4964, 0.2488, 0.3514], ["Si", 0.7495, 0.9966, 0.3537], ["Si", 0.5005, 0.7515, 0.3536], ["Si", 0.7471, 0.494, 0.351], ["Si", 0.125, 0.125, 0.3074], ["Si", 0.375, 0.375, 0.3074], ["Si", 0.125, 0.625, 0.3074], ["Si", 0.375, 0.875, 0.3074], ["Si", 0.625, 0.125, 0.3074], ["Si", 0.875, 0.375, 0.3074], ["Si", 0.625, 0.625, 0.3074], ["Si", 0.875, 0.875, 0.3074], ["Si", 0.0, 0.0, 0.2635], ["Si", 0.25, 0.25, 0.2635], ["Si", 0.0, 0.5, 0.2635], ["Si", 0.25, 0.75, 0.2635], ["Si", 0.5, 0.0, 0.2635], ["Si", 0.75, 0.25, 0.2635], ["Si", 0.5, 0.5, 0.2635], ["Si", 0.75, 0.75, 0.2635], ["Si", 0.125, 0.375, 0.2196], ["Si", 0.375, 0.125, 0.2196], ["Si", 0.125, 0.875, 0.2196], ["Si", 0.375, 0.625, 0.2196], ["Si", 0.625, 0.375, 0.2196], ["Si", 0.875, 0.125, 0.2196], ["Si", 0.625, 0.875, 0.2196], ["Si", 0.875, 0.625, 0.2196], ["Si", 0.0, 0.25, 0.1756], ["Si", 0.25, 0.0, 0.1756], ["Si", 0.0, 0.75, 0.1756], ["Si", 0.25, 0.5, 0.1756], ["Si", 0.5, 0.25, 0.1756], ["Si", 0.75, 0.0, 0.1756], ["Si", 0.5, 0.75, 0.1756], ["Si", 0.75, 0.5, 0.1756], ["Si", 0.125, 0.125, 0.1317], ["Si", 0.375, 0.375, 0.1317], ["Si", 0.125, 0.625, 0.1317], ["Si", 0.375, 0.875, 0.1317], ["Si", 0.625, 0.125, 0.1317], ["Si", 0.875, 0.375, 0.1317], ["Si", 0.625, 0.625, 0.1317], ["Si", 0.875, 0.875, 0.1317], ["Si", 0.9935, 0.0105, 0.0879], ["Si", 0.2472, 0.2488, 0.0882], ["Si", 0.0056, 0.4955, 0.09], ["Si", 0.2534, 0.7459, 0.0872], ["Si", 0.5055, 0.9944, 0.0869], ["Si", 0.7471, 0.2541, 0.0875], ["Si", 0.4988, 0.5043, 0.0844], ["Si", 0.749, 0.7506, 0.0866], ["Si", 0.1231, 0.3707, 0.044], ["Si", 0.3787, 0.1322, 0.0448], ["Si", 0.1231, 0.883, 0.0482], ["Si", 0.3676, 0.6272, 0.0369], ["Si", 0.6253, 0.3762, 0.0409], ["Si", 0.87, 0.1331, 0.0421], ["Si", 0.6292, 0.8784, 0.0387], ["Si", 0.8846, 0.6224, 0.0487], ["Si", 0.9809, 0.2731, 0.9974], ["Si", 0.275, 0.9801, 0.0094], ["Si", 0.0085, 0.749, 0.0059], ["Si", 0.2657, 0.462, 0.9976], ["Si", 0.4969, 0.2545, 0.9947], ["Si", 0.722, 0.0419, 0.996], ["Si", 0.4759, 0.7799, 0.9958], ["Si", 0.7824, 0.4841, 0.0041], ["O", 0.2646, 0.9661, 0.766], ["Al", 0.3688, 0.8426, 0.769], ["O", 0.3793, 0.8997, 0.9802], ["O", 0.9915, 0.6314, 0.9048], ["Al", 0.7661, 0.7884, 0.7469], ["O", 0.7867, 0.0287, 0.9497], ["Al", 0.667, 0.1821, 0.8424], ["O", 0.85, 0.9608, 0.6486], ["O", 0.4026, 0.793, 0.717], ["Y", 0.8653, 0.2232, 0.6201], ["O", 0.8801, 0.3812, 0.9851], ["Al", 0.0471, 0.803, 0.7436], ["O", 0.4641, 0.7374, 0.639], ["O", 0.4805, 0.1267, 0.7079], ["O", 0.8597, 0.703, 0.6298], ["O", 0.6968, 0.122, 0.5939], ["Al", 0.3568, 0.8935, 0.5186], ["O", 0.0476, 0.9044, 0.6135], ["O", 0.7682, 0.8148, 0.803], ["Al", 0.0064, 0.9858, 0.6618], ["O", 0.1938, 0.3507, 0.8172], ["Al", 0.4586, 0.0359, 0.6609], ["Y", 0.7734, 0.2916, 0.7447], ["O", 0.5201, 0.2647, 0.5416], ["O", 0.2418, 0.963, 0.5519], ["Al", 0.5373, 0.7835, 0.686], ["Al", 0.3872, 0.3293, 0.5196], ["Al", 0.8824, 0.8457, 0.6081], ["O", 0.6019, 0.5531, 0.8892], ["Y", 0.9726, 0.5707, 0.6919], ["O", 0.5778, 0.3952, 0.7334], ["O", 0.7604, 0.7521, 0.9002], ["Y", 0.1537, 0.7994, 0.8437], ["Y", 0.2332, 0.1632, 0.8086], ["O", 0.0166, 0.144, 0.6685], ["Al", 0.47, 0.3946, 0.7775], ["O", 0.2127, 0.2786, 0.6541], ["Y", 0.9696, 0.5963, 0.5202], ["O", 0.8235, 0.7573, 0.4826], ["O", 0.2624, 0.7342, 0.5895], ["O", 0.9944, 0.8874, 0.8874], ["Al", 0.9213, 0.2618, 0.833], ["O", 0.2726, 0.3033, 0.56], ["O", 0.5735, 0.0525, 0.8649], ["O", 0.3501, 0.4398, 0.8839], ["O", 0.3186, 0.7285, 0.8052], ["Y", 0.2346, 0.1353, 0.6002], ["O", 0.0314, 0.8876, 0.7912], ["O", 0.4662, 0.0898, 0.6065], ["Y", 0.2679, 0.6923, 0.6684], ["Y", 0.6577, 0.4237, 0.5256], ["Al", 0.1425, 0.6214, 0.931], ["O", 0.7735, 0.9469, 0.7333], ["O", 0.6102, 0.5367, 0.6566], ["O", 0.9286, 0.1965, 0.7788], ["O", 0.7346, 0.569, 0.9659], ["O", 0.5596, 0.7737, 0.8483], ["Y", 0.1714, 0.5054, 0.7742], ["Al", 0.8979, 0.8694, 0.5152], ["O", 0.7582, 0.1752, 0.6849], ["Al", 0.5041, 0.9224, 0.8401], ["O", 0.1242, 0.6895, 0.9808], ["Y", 0.3798, 0.3162, 0.6951], ["O", 0.2959, 0.0132, 0.6644], ["O", 0.475, 0.83, 0.5518], ["O", 0.116, 0.1412, 0.4541], ["O", 0.7012, 0.3519, 0.5911], ["Al", 0.4815, 0.4865, 0.627], ["O", 0.3811, 0.3697, 0.9942], ["O", 0.0705, 0.4037, 0.7199], ["O", 0.5972, 0.1245, 0.9922], ["O", 0.4287, 0.2324, 0.7844], ["O", 0.9748, 0.3971, 0.8618], ["O", 0.4701, 0.4476, 0.4868], ["Y", 0.8673, 0.0052, 0.7964], ["O", 0.4865, 0.324, 0.6336], ["O", 0.2005, 0.1758, 0.7319], ["O", 0.9482, 0.9908, 0.4842], ["O", 0.2412, 0.684, 0.8936], ["O", 0.5845, 0.3074, 0.8655], ["O", 0.907, 0.7345, 0.729], ["O", 0.4647, 0.9911, 0.4912], ["Al", 0.1019, 0.2585, 0.6971], ["O", 0.9177, 0.8122, 0.9713], ["Al", 0.6638, 0.4533, 0.8462], ["O", 0.535, 0.4987, 0.8126], ["O", 0.3546, 0.9344, 0.8639], ["Al", 0.7335, 0.0166, 0.6844], ["O", 0.3248, 0.1955, 0.8793], ["O", 0.645, 0.7012, 0.7205], ["O", 0.7999, 0.4801, 0.7151], ["O", 0.6327, 0.6079, 0.4592], ["O", 0.6632, 0.1393, 0.7849], ["O", 0.7632, 0.3025, 0.4846], ["O", 0.5287, 0.7327, 0.9499], ["Al", 0.6548, 0.6519, 0.9289], ["Y", 0.1621, 0.3361, 0.8883], ["Y", 0.9452, 0.0727, 0.9106], ["O", 0.8215, 0.1325, 0.8564], ["O", 0.106, 0.6107, 0.6435], ["Y", 0.09, 0.2987, 0.5198], ["O", 0.4785, 0.2399, 0.9411], ["O", 0.0359, 0.2185, 0.9521], ["O", 0.7656, 0.3378, 0.8198], ["O", 0.1169, 0.6261, 0.4536], ["Y", 0.7811, 0.5266, 0.6154], ["O", 0.0434, 0.1988, 0.5772], ["O", 0.338, 0.5064, 0.6528], ["Al", 0.7139, 0.7239, 0.8454], ["O", 0.4933, 0.9496, 0.7837], ["O", 0.6312, 0.1201, 0.4547], ["O", 0.2796, 0.2885, 0.4785], ["O", 0.8012, 0.8956, 0.5603], ["Y", 0.4234, 0.0491, 0.9153], ["O", 0.0232, 0.7893, 0.5396], ["O", 0.9869, 0.4367, 0.4738], ["Al", 0.9474, 0.5544, 0.8537], ["Al", 0.2207, 0.0205, 0.7158], ["Al", 0.5164, 0.1055, 0.7637], ["Al", 0.9133, 0.775, 0.9169], ["Y", 0.1527, 0.4426, 0.6148], ["O", 0.1417, 0.6771, 0.7289], ["O", 0.7975, 0.5507, 0.5463], ["O", 0.0594, 0.1687, 0.8565], ["Y", 0.6079, 0.9886, 0.5572], ["O", 0.089, 0.9224, 0.7046], ["O", 0.9393, 0.4106, 0.6355], ["O", 0.1908, 0.4744, 0.9505], ["O", 0.084, 0.4725, 0.5512], ["O", 0.0591, 0.6216, 0.8201], ["Y", 0.4174, 0.6201, 0.8613], ["O", 0.3454, 0.4491, 0.7473], ["O", 0.5906, 0.9355, 0.6701], ["O", 0.2833, 0.7902, 0.4843], ["Al", 0.5741, 0.2361, 0.5965], ["Al", 0.1488, 0.8399, 0.5731], ["Al", 0.6498, 0.53, 0.7109], ["O", 0.7891, 0.577, 0.8389], ["Al", 0.4411, 0.3131, 0.8916], ["Al", 0.425, 0.7087, 0.5849], ["O", 0.4842, 0.5576, 0.5759]]}, "definitions": "The barrier for holes is the channel's valence edge less the insulator's, and that for electrons is the insulator's conduction edge less the channel's. By our own rule, the glass's valence edge passes over one filled level for every 20 anions, which in oxides usually puts it 0.2 to 0.7 eV under the highest, and with nitrogen can put it further. Its conduction edge passes over up to as many empty levels that are spread over fewer than ten atoms.", "run_times": ["r²SCAN and HSE06 on the channel's crystal in our DFT code (8 atoms): 26 s on 16 vCPUs (Intel Xeon).", "melt, quench and vibrations of the glass with PET-MAD, 6 runs (110 atoms): 780 to 2,327 s each on 4 vCPUs (AMD EPYC, Intel Xeon).", "r²SCAN relaxation of the glass in our DFT code, 6 runs (110 atoms): 88 to 298 s each on 16 vCPUs (AMD EPYC, Intel Xeon).", "levels of the glass in our DFT code, once with HSE06 and twice with dielectric-dependent PBE0, 6 runs (110 atoms): 151 to 569 s each on 16 vCPUs (AMD EPYC).", "melt and quench of the insulator on the channel with PET-MAD, 10 runs (229 atoms): 846 to 1,497 s each on 16 vCPUs (AMD EPYC, Intel Xeon).", "r²SCAN relaxation of the stack in our DFT code, 10 runs (229 atoms): 102 to 532 s each on 16 vCPUs (AMD EPYC, Intel Xeon)."]}